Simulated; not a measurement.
{"formula": "RbOH", "space_group": "Cmc2_1", "property": "phonon spectrum", "method": {"name": "harmonic phonons by finite displacements in r²SCAN", "program": "The DFT code for the forces and phonopy 4.13 for the interpolation, with our own scripts for the force constants and sums", "known_error": "In our tests of r²SCAN on insulators without moments, the highest optical frequency at Γ, without any longitudinal shift, was typically 1.3% from the measured one (91 crystals) and the entropy at 298 K 1.2% (62), with nine in ten within about 6 and 4%, but one soft polar mode was 30% too low."}, "notes": ["The force constants are from frozen waves at 13 distinct wavevectors, on a superlattice that is at least 11 Å across.", "The LO–TO splitting is from Born charges and ε∞ found by perturbation theory with r²SCAN.", "The optical frequencies at Γ are without the shift of the longitudinal modes.", "The sums over the modes are given whether or not the crystal survives to each temperature, and leave out anharmonicity and thermal expansion.", "An instability between the calculated wavevectors could be missed, as could a weak one to a uniform strain.", "The Debye temperature is that of a Debye spectrum with the same mean frequency, and can lie far from the usual one, which rests on the sound waves.", "The dispersion's lines are in the reciprocal axes of the conventional cell, and run from Γ up to the wave that doubles the primitive cell. A point with * is interpolated, which is least sure for the lowest branches, and can make a real mode imaginary. At ζ = 0 the longitudinal modes have their shift for that direction.", "Wavevectors q are in the reciprocal axes of the conventional cell. After ≡ comes the shortest equivalent one.", "The remaining notes are on the crystal's structure and ground state.", "The gap in r²SCAN is typically 20 to 30% too narrow, by our tests."], "values": {"has_imaginary_modes": false, "highest_frequency_cm-1": 3613, "optical_frequencies_at_gamma_cm-1": [59, 80, 106, 120, 143, 146, 146, 199, 215, 694, 784, 848, 968, 3562, 3603], "highest_longitudinal_frequency_at_gamma_cm-1": 3613, "frequencies_at_zone_boundary_cm-1": {"q = (1, 0, 0) ≡ (0, 1, 0)": [33, 45, 50, 63, 75, 94, 117, 145, 146, 203, 227, 243, 699, 786, 848, 967, 3562, 3612], "q = (1, 0, 1/2) ≡ (0, 1, 1/2)": [55, 55, 70, 70, 100, 100, 134, 134, 153, 153, 271, 271, 815, 815, 820, 820, 3586, 3586], "q = (1/2, 1/2, 0)": [61, 66, 71, 75, 82, 106, 148, 149, 188, 205, 222, 240, 695, 789, 873, 944, 3562, 3600], "q = (1/2, 1/2, 1/2)": [62, 62, 75, 75, 96, 96, 142, 142, 165, 165, 220, 220, 819, 819, 842, 842, 3584, 3584], "q = (0, 0, 1/2)": [70, 70, 76, 76, 95, 95, 137, 137, 169, 169, 249, 249, 814, 814, 830, 830, 3587, 3587]}, "dispersion_cm-1": {"(ζ, 0, 0)": {"ζ = 0": [0, 0, 0, 59, 80, 105, 120, 143, 146, 199, 215, 268, 694, 784, 869, 968, 3562, 3603], "ζ = 1/4*": [20, 43, 72, 79, 80, 98, 140, 143, 156, 198, 220, 257, 693, 786, 874, 956, 3562, 3600], "ζ = 1/2": [55, 66, 75, 78, 83, 106, 149, 150, 192, 198, 222, 241, 694, 788, 873, 943, 3561, 3599], "ζ = 3/4*": [62, 62, 66, 68, 80, 93, 149, 150, 172, 193, 221, 241, 697, 788, 862, 954, 3561, 3606], "ζ = 1": [33, 45, 50, 63, 75, 94, 117, 145, 146, 203, 227, 243, 699, 786, 848, 967, 3562, 3612]}, "(0, ζ, 0)": {"ζ = 0": [0, 0, 0, 59, 80, 105, 120, 143, 146, 199, 215, 262, 694, 784, 848, 974, 3562, 3613], "ζ = 1/4*": [10, 16, 26, 57, 79, 105, 120, 143, 146, 200, 216, 260, 696, 784, 848, 973, 3561, 3613], "ζ = 1/2": [20, 31, 49, 54, 75, 102, 118, 144, 146, 201, 219, 255, 698, 785, 848, 971, 3561, 3612], "ζ = 3/4*": [28, 43, 49, 67, 68, 98, 118, 145, 146, 203, 223, 247, 699, 786, 848, 968, 3562, 3612], "ζ = 1": [33, 45, 50, 63, 75, 94, 117, 145, 146, 203, 227, 243, 699, 786, 848, 967, 3562, 3612]}, "(0, 0, ζ)": {"ζ = 0": [0, 0, 0, 59, 80, 106, 120, 146, 146, 195, 215, 264, 717, 784, 848, 968, 3575, 3603], "ζ = 1/8*": [22, 23, 34, 62, 83, 104, 121, 145, 146, 195, 220, 262, 725, 786, 845, 956, 3576, 3601], "ζ = 1/4*": [42, 44, 63, 70, 91, 98, 124, 144, 148, 192, 230, 258, 748, 791, 839, 925, 3578, 3597], "ζ = 3/8*": [59, 62, 73, 82, 91, 96, 130, 141, 156, 183, 241, 254, 784, 801, 827, 880, 3582, 3592], "ζ = 1/2": [70, 70, 76, 76, 95, 95, 137, 137, 169, 169, 249, 249, 814, 814, 830, 830, 3587, 3587]}}, "density_of_states": {"bin_width_cm-1": 200, "percent_of_modes": [55, 12, 0, 8, 14, 0, 0, 0, 0, 0, 0, 0, 0, 0, 0, 0, 0, 9, 2]}, "mean_frequency_cm-1": 667, "mean_frequency_by_element_cm-1": {"Rb": 81, "O": 252, "H": 1669}, "debye_temperature_of_the_mean_frequency_K": 1280, "widest_gap_cm-1": 2587, "branch_groups": [{"branches": 6, "range_cm-1": [0, 106], "kinetic_energy_percent": {"Rb": 93}}, {"branches": 6, "range_cm-1": [117, 273], "kinetic_energy_percent": {"O": 90}}, {"branches": 4, "range_cm-1": [693, 974], "kinetic_energy_percent": {"H": 98}}, {"branches": 2, "range_cm-1": [3561, 3613], "kinetic_energy_percent": {"H": 94}}], "zero_point_energy_meV_per_atom": 124.1, "vibrational_free_energy_meV_per_atom": {"50 K": 123, "100 K": 119, "200 K": 102, "298 K": 77, "600 K": -33, "1000 K": -228}, "vibrational_entropy_J_per_K_mol_atoms": {"50 K": 4.3, "100 K": 11.2, "200 K": 21.1, "298 K": 27.8, "600 K": 41.2, "1000 K": 52.1}, "isochoric_heat_capacity_J_per_K_mol_atoms": {"50 K": 7.3, "100 K": 12.4, "200 K": 15.8, "298 K": 17.7, "600 K": 20.5, "1000 K": 21.9}, "isochoric_specific_heat_at_298_K_J_per_g_K": 0.518, "mean_on_site_force_constant_N_per_m": {"Rb": 40, "O": 285, "H": 266}, "rms_displacement_along_one_axis_at_298_K_Å": {"Rb": 0.152, "O": 0.168, "H": 0.182}, "rms_displacement_along_one_axis_at_0_K_Å": {"Rb": 0.053, "O": 0.082, "H": 0.135}, "rms_displacement_by_axis_at_298_K_Å": {"Rb": {"a": 0.142, "b": 0.17, "c": 0.141}, "O": {"a": 0.171, "b": 0.181, "c": 0.149}, "H": {"a": 0.179, "b": 0.189, "c": 0.177}}}, "structure": {"cell": {"a": 4.121, "b": 10.845, "c": 4.217}, "sites": [["Rb", "4a", 0, 0.1381, 0], ["O", "4a", 0, 0.3995, 0.0232], ["H", "4a", 0, 0.4656, 0.8678]], "relaxed_in": "r²SCAN", "starting_structure": "a calculated one from the Materials Project"}, "ground_state": {"method": "r²SCAN", "program": "dft", "energy_above_hull_meV_per_atom": 0, "magnetic_order": "none"}, "notes_on_the_results": {"notes": ["The zone's boundary is listed only where a wave doubles the cell. The softest mode there has 73% of its kinetic energy on Rb and 27% on O, and moves the atoms mostly along a. O moves furthest."]}, "run_times": {"this_property": ["r²SCAN single point, 74 runs: from 6 s (6 atoms, 128 k-points) to 26 s (24 atoms, 32 k-points) on 4 vCPUs (AMD EPYC), summing to 18 min.", "r²SCAN single point, 36 runs (48 atoms, 16 k-points): 8 to 20 s each on 16 vCPUs (AMD EPYC), summing to 9.3 min.", "r²SCAN DFPT permittivity and Born charges with their ground state (6 atoms, 120 k-points, further k-points of its own for the field's response): 15 s on 4 vCPUs (AMD EPYC).", "phonopy, phonon spectrum and thermal properties from given force constants (6 atoms): 3 s on 4 vCPUs (Intel Xeon).", "phonopy, phonon density of states from given force constants (6 atoms): 2 s on 4 vCPUs (Intel Xeon).", "phonopy, phonon dispersion from given force constants (6 atoms): 2 s on 4 vCPUs (Intel Xeon).", "Together these used 3.7 vCPU-hours."]}}